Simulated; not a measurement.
{"formula": "Mg2Al2S5", "space_group": "P-3m1", "property": "point defect", "of": {"defect": "S on Al's site"}, "method": {"name": "HSE06 supercell at one k-point, with the atoms held where r²SCAN+rVV10 left them after a search in PBEsol, and corrected for its size", "program": "VASP 6.6.1, with our DFT code for the band gap and the permittivities, and pydefect 0.10.1 for the correction", "known_error": "This sort of defect wasn't checked systematically, but donors' levels deeper than 0.1 eV were 0.3 eV from measured ones on average, and anion vacancies' 0.5 eV; it binds localised holes less deeply than our study in r²SCAN, by up to 2 eV in the widest gaps."}, "notes": ["Charges from +3 to −3 were calculated, in a supercell of 63 atoms whose images lie 9.7 Å apart. There, at one mean-value k-point, away from Γ, VASP relaxed 26 defect structures with PBEsol, and then, with r²SCAN+rVV10, the best at each charge that the defect held. A relaxation stops, often at its first step in the second functional, once it is predicted to gain under 4 meV more in the first or 8 meV in the second, and that gain is counted. One that runs out of steps may have up to 50 meV left. The size correction (after Kumagai and Oba) uses a static permittivity of 6.6 to 9.6 by axis.", "VASP then ran HSE06 on six of the defect's structures and on the perfect cell, with the atoms held. Those are the states that were stable in r²SCAN or might become so, and the hybrid hasn't tested any other charge. The valence-band top is the perfect cell's highest level, moved by r²SCAN's step from its k-point to the true top, and the gap of 2.9 eV is HSE06's by our DFT code.", "Only the nearest neighbours are listed, so longer bonds may be left out.", "The remaining notes are on the crystal's structure and ground state.", "The gap in r²SCAN+rVV10 is typically 20 to 30% too narrow, by our tests."], "caution": "Some of these results are doubtful; see the notes after them.", "values": {"host_band_gap_eV": 2.94, "stable_charges": [1, 0, -1, -2, -3], "transition_levels": [{"charges": "+1/0", "above_valence_band_eV": 0.16, "below_conduction_band_eV": 2.78}, {"charges": "0/-1", "above_valence_band_eV": 0.7, "below_conduction_band_eV": 2.24}, {"charges": "-1/-2", "above_valence_band_eV": 1.97, "below_conduction_band_eV": 0.97}, {"charges": "-2/-3", "above_valence_band_eV": 1.99, "below_conduction_band_eV": 0.95}]}, "structure": {"cell": {"a": 3.683, "c": 15.205}, "sites": [["Mg", "2d", "1/3", "2/3", 0.0992], ["Al", "2d", "1/3", "2/3", 0.6692], ["S", "1a", 0, 0, 0], ["S", "2d", "1/3", "2/3", 0.3934], ["S", "2d", "1/3", "2/3", 0.811]], "relaxed_in": "r²SCAN+rVV10", "starting_structure": "a calculated one, made by putting other elements into a structure from the Materials Project or the Crystallography Open Database and relaxing it with the learned potential PET-OMat"}, "ground_state": {"method": "r²SCAN+rVV10", "program": "our DFT code", "energy_above_hull_meV_per_atom": 29, "magnetic_order": "none"}, "notes_on_the_results": {"notes": ["As the Fermi level rises through the gap, the defect's charge goes from +1 to 0, then −1, then −2, then −3. (+1/0) lies 0.16 eV above the valence-band top and 2.78 eV below the conduction-band bottom. (0/−1) lies 0.70 eV above the valence-band top and 2.24 eV below the conduction-band bottom. (−1/−2) lies 1.97 eV above the valence-band top and 0.97 eV below the conduction-band bottom. (−2/−3) lies 1.99 eV above the valence-band top and 0.95 eV below the conduction-band bottom.", "Counting from the valence-band top, the study from r²SCAN+rVV10's energies, in the same gap, has (+1/0) unsettled at 0.13 eV; (0/−1) at 1.06 eV; (−1/−2) at 1.97 eV; (−2/−3) at 2.03 eV. That study's energy at a charge of 0 isn't plain r²SCAN's, whose self-interaction tends to spread a carrier. The trapped hole's energy is taken from its orbital, as calculated in the same structure without that carrier.", "At a charge of +1, it has 2 S at 1.89 to 2.52 Å, where Al had 4 S at 2.16 to 2.33 Å (of which 2 S are now 2.59 to 2.66 Å away). At a charge of 0, with one unpaired electron and 77% of the atoms' spin on three S, it has 2 S at 1.94 to 2.33 Å, where Al had 4 S at 2.16 to 2.33 Å (of which 2 S are now 2.77 to 3.01 Å away), and lies 0.4 Å off the site. At a charge of −1, it has 2 S at 2.03 to 2.43 Å, where Al had 4 S at 2.16 to 2.33 Å (of which 2 S are now 2.63 to 3.32 Å away), and lies 0.7 Å off the site. At a charge of −2, with one unpaired electron and 55% of the atoms' spin on one S, it has 1 S at 2.03 Å, where Al had 4 S at 2.16 to 2.33 Å (of which 3 S are now 2.76 to 3.39 Å away), and lies 0.8 Å off the site. At a charge of −3, it has 1 S at 2.13 Å and 2 Al at 2.44 Å, where Al had 4 S at 2.16 to 2.33 Å (of which 3 S are now 2.68 to 3.43 Å away), and lies 1.1 Å off the site, and one S atom has moved 0.9 Å away from the defect's site.", "At a charge of +1, HSE06 leaves a force of 0.7 eV/Å, net of any in the perfect cell, on an atom, so that state might gain up to some tenths of an eV by relaxing. With self-interaction taken out, the study in r²SCAN traps a hole 1.06 eV from the valence-band top, at a charge of 0. Methods can differ by half an eV or more on such a carrier, even on one structure.", "The charge −2 is stable by only 0.01 eV, which is within this method's error, so it may not be stable at all. HSE06 often makes so wide a gap too narrow, by a few tenths of an eV or, in the widest, by over 2 eV, so levels may lie further from one edge or both than is given, and one just inside the true gap may be missed."]}, "run_times": {"this_property": ["Our DFT code, r²SCAN single point, 2 runs (9 atoms): 6 s (300 k-points) and 8 s (72 k-points) on 4 vCPUs (AMD EPYC).", "Our DFT code, r²SCAN single point with band energies, 2 runs (9 atoms, 72 k-points): 7 s (bands at 26 k-points) and 11 s (bands at 74 k-points) on 4 vCPUs (AMD EPYC).", "Our DFT code, HSE06 single point with band energies (9 atoms, 72 k-points, bands at 1 k-point): 22 s on 16 vCPUs (AMD EPYC).", "Our DFT code, r²SCAN single point with band energies (9 atoms, 144 k-points, bands at 4 k-points): 6 s on 4 vCPUs (Intel Xeon 6975P-C).", "Our DFT code, r²SCAN DFPT Γ-point phonons, permittivity and Born charges with their ground state (9 atoms, 144 k-points, further k-points of its own for the field's response): 74 s on 4 vCPUs (Intel Xeon 6975P-C).", "pydefect, finite-size charge corrections, 41 runs: 2 to 6 s each on 4 vCPUs, summing to 1.7 min.", "Its runs, timed or not, include those on the perfect crystal, and the semilocal search for the defect's structures."]}}